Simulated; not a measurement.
{"formula": "Na3BiO(OH)4·2H2O", "space_group": "P-1", "property": "refractive index and optical absorption", "method": {"name": "r²SCAN+rVV10 by independent particles, moved to HSE06's gap, without excitons, local fields, phonons or spin–orbit coupling", "program": "dft", "known_error": "In our tests on 54 crystals with direct gaps over 1.2 eV, it missed the refractive index measured below the gap by 3% on average, while Abbe numbers were about a quarter too high, and absorption near the edge was often only half the measured."}, "notes": ["Local fields would lower the index and the absorption most for light polarised perpendicular to its layers. In our tests on four layered semiconductors, that index less the one within the layers was 0.2 to 0.6 too high, so a large birefringence may be half the real one, and a small one many times too small or of the wrong sign. If p, d or f levels of Bi form a band edge, spin–orbit coupling mixes them, which can brighten a weak or forbidden transition, though not one that parity forbids, and can shrink the spread between polarisations.", "The onsets share the error of HSE06's gap. In our tests on 56 compounds of Tl, Pb or Bi, HSE06 without spin–orbit coupling missed the measured gap by 0.5 eV on average, and was usually too wide.", "Coordinates of k are in the reciprocal axes of the conventional cell.", "The remaining notes are on the crystal's structure and ground state.", "Without spin–orbit coupling, a wide gap in r²SCAN+rVV10 of an oxide of Bi is typically within about 10% of the measured edge of absorption.", "With spin–orbit coupling a gap in r²SCAN+rVV10 is usually too narrow, so it needn't be nearer the real one than the gap without."], "caution": "Some of these results are doubtful; see the notes after them.", "values": {"refractive_index_at_long_wavelengths": 1.69, "electronic_permittivity": 2.84, "refractive_index_at_589_nm": 1.71, "refractive_index_at_589_nm_by_polarisation": {"at 22° from c": 1.68, "at 30° from a": 1.72, "at 20° from b": 1.74}, "birefringence_at_long_wavelengths": 0.053, "birefringence_at_589_nm": 0.061, "abbe_number": 35, "onset_of_direct_absorption_at_1_per_μm_eV": 5.49, "onset_above_band_gap_eV": 0.08, "onset_of_direct_absorption_at_10_per_μm_eV": 5.64, "direct_absorption_at_589_nm_per_μm": 0, "efficiency_of_an_ideal_solar_cell_0.5_μm_thick_by_direct_absorption_percent": 0.0}, "structure": {"cell": {"a": 6.748, "b": 7.412, "c": 8.024, "alpha": 90.73, "beta": 92.54, "gamma": 115.79}, "sites": [["Na", "2i", 0.0501, 0.3757, 0.3705], ["Na", "2i", 0.2069, 0.1154, 0.633], ["Na", "2i", 0.3075, 0.8616, 0.3584], ["Bi", "2i", 0.4644, 0.6109, 0.6796], ["O", "2i", 0.0886, 0.3772, 0.6565], ["O", "2i", 0.1297, 0.3889, 0.084], ["O", "2i", 0.1808, 0.1206, 0.3502], ["O", "2i", 0.255, 0.799, 0.0655], ["O", "2i", 0.257, 0.1195, 0.924], ["O", "2i", 0.3305, 0.8581, 0.6597], ["O", "2i", 0.431, 0.6226, 0.4217], ["H", "2i", -0.027, 0.3236, 0.0358], ["H", "2i", 0.0492, 0.352, 0.7712], ["H", "2i", 0.2482, 0.004, 0.9931], ["H", "2i", 0.1273, 0.0873, 0.2351], ["H", "2i", 0.1825, 0.5354, 0.0751], ["H", "2i", 0.2218, 0.2126, 0.9894], ["H", "2i", 0.3224, 0.8821, 0.7776], ["H", "2i", 0.404, 0.8161, 0.0514]], "relaxed_in": "r²SCAN+rVV10", "starting_structure": "a measured one from the Crystallography Open Database"}, "ground_state": {"method": "r²SCAN+rVV10", "program": "dft", "energy_above_hull_meV_per_atom": 0, "magnetic_order": "none"}, "notes_on_the_results": {"notes": ["Every transition is moved up by 0.84 eV, which makes the least direct gap 5.48 eV, as in HSE06. The band gap in HSE06 is 5.41 eV, and without phonons nothing is absorbed between the two.", "The transition across r²SCAN+rVV10's least direct gap, at a point near k = (0.06, −0.43, 0.26), is weak: its Kane energy 2|p|²/m is 0.39 eV, as a mean over polarisations. The first transition at that point whose mean Kane energy is 1 eV or more lies 0.61 eV higher.", "Some polarisation reaches 1 per μm at 5.48 eV, and at 5.61 eV all of them do, a spread of 0.12 eV. The first polarisation lies at 39° from b and the last at 19° from a, 78° apart.", "Up to 12 eV, the mean ε₂, smoothed by 0.1 eV, has peaks of 4.0 at 6.6 eV and 3.0 at 7.5 eV.", "Spin–orbit coupling, which is left out, narrows the least direct gap by 0.34 eV, and may move the onsets by as much.", "The remaining notes are on the crystal's structure and ground state.", "Its volume ends 6% smaller than in the measured structure from which it began. The calculation leaves out thermal and zero-point expansion."]}, "run_times": {"this_property": ["HSE06 single point with band energies (38 atoms, 18 k-points, bands at 8 k-points): 27 s on 16 vCPUs (AMD EPYC).", "r²SCAN+rVV10 single point with independent-particle optics (38 atoms, 48 k-points, 182 bands, k·p interpolation between the k-points): 39 s on 16 vCPUs (AMD EPYC).", "r²SCAN+rVV10 single point with independent-particle optics (38 atoms, 48 k-points, 1 k-point for the optics, 61 empty bands): 21 s on 16 vCPUs (AMD EPYC).", "Together these used 23 vCPU-minutes."]}}